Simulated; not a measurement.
{"formula": "Pt7Cu", "space_group": "Fm-3m", "property": "surface energy and work function", "of": {"face": "(1 1 0)", "termination": "half a plane of Pt, with Pt3Cu at 1.38 Å beneath it as cut"}, "method": {"name": "r²SCAN on a slab", "program": "dft", "known_error": "In our r²SCAN tests, work functions were 0.2 eV too low on average and up to 0.7 (37 faces of 16 crystals), and five elements' mean surface energies within 21% of measurement; compounds' are untested."}, "notes": ["The surface stress is rough: in our test on one face of a metal, it went from 0.8 to 1.9 N/m with the mesh and the thickness.", "The cut leaves half of one plane on each side, and a face that ends in a whole plane can have very different values.", "The cut breaks 41.8 Pt–Pt (2.76 Å) and 13.9 Pt–Cu (2.76 Å) bonds per nm², for the two new faces together.", "The slab is bare and stoichiometric. A learned potential (PET-OMat) chose its cut and starting positions, from which r²SCAN relaxed it. A reconstruction may have been missed, and no other thickness was tried.", "The values leave out spin–orbit coupling."], "values": {"surface_energy_J_per_m2": 1.98, "work_function_eV": 5.26, "tensile_surface_stress_averaged_over_directions_N_per_m": 2.9, "outer_atoms_move_out_from_slab_middle_A": {"Pt": -0.24}}, "structure": {"cell": {"a": 7.806}, "sites": [["Pt", "4a", 0, 0, 0], ["Pt", "24d", 0, 0.25, 0.25], ["Cu", "4b", 0.5, 0.5, 0.5]], "relaxed_in": "r²SCAN", "starting_structure": "a measured one from the Crystallography Open Database", "slab": {"atoms": 32, "thickness_A": 11.0, "surface_cell": {"a": 5.52, "b": 7.81, "gamma": 90.0}}}, "ground_state": {"method": "r²SCAN", "program": "dft", "energy_above_hull_meV_per_atom": 0, "magnetic_order": "none"}, "notes_on_the_results": {"notes": ["Another cut of this face gives 2.14 J/m², as the mean of its two sides."]}, "run_times": {"this_property": ["The learned potential PET-OMat, first guess at the structure, which DFT may not use (8 atoms): 7 s on 4 vCPUs (AMD EPYC).", "The learned potential PET-OMat, screening and relaxations of candidate slabs, 3 runs (at most 112 atoms): from 24 s (1 face) to 56 s (7 faces) on 16 vCPUs, summing to 1.8 min.", "r²SCAN relaxation in a fixed cell, 4 runs (cell with vacuum): from 71 s (24 atoms, 49 k-points, 4 steps) to 8.5 min (32 atoms, 35 k-points, 4 steps) on 16 vCPUs, summing to 17 min.", "r²SCAN single point, 4 runs (cell with vacuum): from 37 s (24 atoms, 100 k-points) to 3.1 min (32 atoms, 70 k-points) on 16 vCPUs (AMD EPYC), summing to 6.8 min.", "r²SCAN single point, 3 runs (8 atoms): from 1.8 min (1,500 k-points) to 3.1 min (1,680 k-points) on 4 vCPUs (Intel Xeon), summing to 6.7 min.", "Together these used 7.2 vCPU-hours.", "These runs were for 4 cuts of its faces together."]}}